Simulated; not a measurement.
{"formula": "Na2ThTe3", "space_group": "C2/m", "property": "spin–orbit splittings at the band edges", "method": {"name": "r²SCAN with spin–orbit coupling", "program": "dft", "known_error": "In our tests on 11 semiconductors with no atom heavier than tellurium, r²SCAN's split-off energies were typically 5% under the measured ones (in Carrier and Wei, arXiv:cond-mat/0403409), while its gaps are usually too narrow, and its spin splittings have had only one test against measurement (Sakano et al., arXiv:1205.3005)."}, "notes": ["The bands, and so the gap, were made self-consistent with spin–orbit coupling, with no atom moved.", "The crystal has an inversion, which with time reversal keeps every level twofold, so no band's spins are split.", "Coordinates of k are in the reciprocal axes of the conventional cell.", "The remaining notes are on the crystal's structure and ground state.", "The gap in r²SCAN+rVV10 is typically 20 to 30% too narrow, by our tests.", "With spin–orbit coupling a gap in r²SCAN+rVV10 is usually too narrow, so it needn't be nearer the real one than the gap without."], "values": {"r²SCAN_gap_without_the_coupling_eV": 2.05, "r²SCAN_gap_with_the_coupling_eV": 1.86, "valence_top_at": "Γ", "conduction_bottom_at": "zone-boundary point k = (0, 1, 0)", "valence_spin_splitting_meV": 0, "valence_spin_splitting_coefficient_α_eV_Å": 0, "conduction_spin_splitting_meV": 0, "conduction_spin_splitting_coefficient_α_eV_Å": 0}, "structure": {"cell": {"a": 7.868, "b": 13.621, "c": 7.825, "beta": 109.61}, "sites": [["Na", "2a", 0, 0, 0], ["Na", "2d", 0, 0.5, 0.5], ["Na", "4g", 0, 0.3373, 0], ["Th", "4h", 0, 0.1674, 0.5], ["Te", "4i", 0.2355, 0, 0.742], ["Te", "8j", 0.2464, 0.1726, 0.2584]], "relaxed_in": "r²SCAN+rVV10", "starting_structure": "a calculated one, made by putting other elements into a structure from the Materials Project or the Crystallography Open Database and relaxing it with the learned potential PET-OMat"}, "ground_state": {"method": "r²SCAN+rVV10", "program": "dft", "energy_above_hull_meV_per_atom": 0, "magnetic_order": "none"}, "notes_on_the_results": {"notes": ["Without the coupling, neither edge is a threefold level that lies clear of the other bands, so no split-off energy is given."]}, "run_times": {"this_property": ["r²SCAN single point, 2 runs (12 atoms): 15 s (3×3×3 k-mesh) and 31 s (96 k-points) on 4 vCPUs (Intel Xeon).", "r²SCAN single point with band energies (12 atoms, 3×3×3 k-mesh, bands at 80 k-points): 17 s on 16 vCPUs (Intel Xeon).", "r²SCAN single point with band energies, 2 runs (12 atoms, 3×3×3 k-mesh): 19 s (bands at 11 k-points) and 32 s (bands at 29 k-points) on 4 vCPUs (Intel Xeon).", "r²SCAN+SOC single point with band energies (12 atoms, 3×3×3 k-mesh, with a search for the band edges over many further k-points): 27 s on 16 vCPUs (Intel Xeon).", "Together these used 18 vCPU-minutes."]}}